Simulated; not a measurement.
{"formula": "Mn3Si", "space_group": "I4/mmm", "property": "optical response and colour of a metal", "method": {"name": "r²SCAN", "program": "dft", "known_error": "In our tests on 21 metals, its reflectance near 633 nm missed the measured one by 4 percentage points in the median, but by 19 to 28 in copper, TiN and AuAl₂, and in an earlier test by 38 in VN."}, "notes": ["The spectrum is that of independent particles, without local fields or spin–orbit coupling. The free electrons' damping isn't calculated, but taken as 0.1 eV. The transitions between bands are smeared by 0.1 eV, and their lifetimes, which would smooth peaks and dips, are left out.", "A reflectance is a flat surface's at normal incidence, and the colour is that of its mirror reflection in daylight. They and ε are means over polarisations. The film is free-standing and has that mean ε, and the sunlight is AM1.5G. The sphere is far smaller than the wavelength, and a value for a range is a mean over photon energy.", "These are the figures of the magnetic order that is given, and can change much with that order. The plasma energy and colour can be far off if the moments are false.", "The lowest plasmon is taken as the first energy at which ε₁ rises through zero with an ε₂ under 2, or under 5 if that zero is sharp. The strongest peak of energy loss can lie far higher. Over 8 eV ε₁ often grazes zero, so the plasmon can be many eV wide, and another zero could have counted. Its energy hasn't been tested against measurement.", "The remaining notes are on the crystal's structure and ground state.", "r²SCAN can give a metal moments that are too large, or that the real one lacks, and can choose the wrong order.", "r²SCAN's large moments on Mn made several metals' volumes over 5% too large in our tests."], "caution": "The crystal's structure or ground state is in some doubt; see the notes after the results.", "structure": {"cell": {"a": 3.692, "c": 7.059}, "sites": [["Mn", "2a", 0, 0, 0], ["Mn", "4d", 0, 0.5, 0.25], ["Si", "2b", 0, 0, 0.5]], "relaxed_in": "r²SCAN", "starting_structure": "a calculated one from the Alexandria database"}, "values": {"unscreened_plasma_energy_of_free_electrons_eV": 3.8, "least_unscreened_plasma_energy_over_polarisations_eV": 3.28, "polarisation_of_plasmon_and_onset": "across c", "lowest_plasmon_eV": 19.05, "interband_onset_eV": null, "reflectance_percent": {"450 nm": 50, "550 nm": 53, "633 nm": 54, "650 nm": 54}, "permittivity_at_633_nm": {"ε1": 6.7, "ε2": 24}, "interband_ε2": {"0.5 eV": 34, "0.75 eV": 25, "1 eV": 23, "1.25 eV": 23, "1.5 eV": 25, "2 eV": 23, "3 eV": 19, "5 eV": 9.5}, "colour_CIELAB": {"L*": 78, "a*": 0, "b*": 2, "C*": 2}, "sunlight_absorbed_by_an_opaque_piece_percent": 46, "daylight_through_a_10_nm_film_percent": 20, "width_of_hyperbolic_range_eV": 0.0, "absorption_of_a_small_sphere_in_water_um2_per_um3": {"400 to 700 nm": 11, "700 to 1350 nm": 4.2}, "mean_interband_ε2_from_800_to_2500_nm": 25}, "ground_state": {"method": "r²SCAN", "program": "dft", "energy_above_hull_meV_per_atom": 0, "magnetic_order": "ferrimagnetic"}, "notes_on_the_results": {"notes": ["The free electrons' plasma energy is 3.80 eV (4.0 across c and 3.3 along c). The plasmon is given for light polarised across c, where the crystal conducts best. That polarisation's ε₁ first rises through zero at 0.77 eV, but with an ε₂ of 19 that is too damped to count as a plasmon. The lowest zero that is sharp, or has little loss, is the plasmon at 19.05 eV.", "Up to 8 eV, the mean ε₂ of the transitions between bands has a local peak of 8.3 at 7.2 eV. For light polarised across c, the ε₂ of the transitions between bands is already over 1 at 0.3 eV, the lowest energy that is looked at, so no onset is given. A clear window, in which it stays under 1 just above the plasmon, is looked for only where the plasmon lies under 5 eV.", "At 633 nm, by axis, ε is 11 + 22i across c and −2.2 + 26i along c. Depending on the polarisation, it reflects 51% across c and 59% along c, a contrast of 9 points by the unrounded values.", "The absorption of a small sphere of it in water has no strong, clear peak between 0.5 and 5 eV, but rises to 55 μm² per μm³ by 5 eV. The sphere's plasmon needs ε₁ near −3.5 and a small ε₂.", "From 5.53 eV to 6.11 eV, ε₁ is negative for one polarisation and positive for another, and that is the widest of several such stretches. But to count as hyperbolic it has to be larger in size than ε₂ in both, and no such range is 0.05 eV wide. Within that stretch it comes nearest at 5.88 eV, where ε is −1.3 + 8.0i across c and 2.1 + 8.7i along c.", "The remaining notes are on the crystal's structure and ground state.", "The crystal's relaxation moved far from the starting structure.", "The crystal's relaxation began in space group Immm with 4 atoms in the primitive cell, and ended within 0.03 Å of the higher symmetry of space group I4/mmm."]}, "run_times": {"this_property": ["r²SCAN single point with independent-particle optics (4 atoms, 4,500 k-points, 2,250-point k-mesh for the optics, 58 bands, k·p interpolation between the k-points, spin-polarised): 1.9 min on 4 vCPUs (Intel Xeon)."]}}